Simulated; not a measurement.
{"formula": "Fe2CoB2", "space_group": "P4/mbm", "property": "magnetic moments under pressure", "method": {"name": "r²SCAN, from cells of slightly less and more volume with the shape and atoms relaxed, at 0 K", "program": "dft", "known_error": "In our tests of r²SCAN on three strongly magnetic metals, the net moment's fall with pressure was within 12% of the measured one in two of them, but three times too small in YFe₂, and in 29 crystals whose d ln m/d ln V was 1 or more, another meta-GGA found no magnetic order in half, and typically differed by a factor of two in the rest."}, "notes": ["The remaining notes are on the crystal's structure and ground state.", "r²SCAN puts the magnetic metals Cr, Fe and Co too low in energy beside many of their compounds, so one that has been made can seem unstable, most of all where that element is among its competing phases.", "r²SCAN can give a metal moments that are too large, or that the real one lacks, and can choose the wrong order."], "values": {"log_moment_slope_with_log_volume": 0.84, "hydrostatic_bulk_modulus_GPa": 249}, "structure": {"cell": {"a": 5.461, "c": 2.908}, "sites": [["Fe", "4g", 0.1742, 0.6742, 0], ["Co", "2b", 0, 0, 0.5], ["B", "4h", 0.3833, 0.8833, 0.5]], "relaxed_in": "r²SCAN", "starting_structure": "a calculated one from the Alexandria database"}, "ground_state": {"method": "r²SCAN", "program": "dft", "energy_above_hull_meV_per_atom": 27, "magnetic_order": "ferromagnetic"}, "notes_on_the_results": {"notes": ["With 2% less and more volume (steps of 0.02 in ln V), and the shape and atoms relaxed, in the same magnetic order, the pressure changes by +5.19 and −4.79 GPa, which is a bulk modulus of 249 GPa. Each 1% of volume changes a by 0.30% and c by 0.40%.", "The integral of the spin density's size, which is 1.40 μB per atom, changes by −1.72% when squeezed and by +1.62% when stretched, so d ln m/d ln V is 0.84. The net moment changes by −0.091 and +0.084 μB per formula unit."]}, "run_times": {"this_property": ["r²SCAN relaxation in a fixed cell, 7 runs (10 atoms, 980 k-points, spin-polarised): from 8 s (1 step) to 15 s (3 steps) on 16 vCPUs (AMD EPYC), summing to 80 s."]}}